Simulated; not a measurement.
{"formula": "MgSe", "space_group": "Pm-3n", "property": "relaxed structure and formation energy", "method": {"name": "r²SCAN+rVV10", "program": "dft"}, "notes": ["A learned potential took the relaxation's first steps, and DFT finished it. No distortion of lower symmetry was looked for, except any that an order of spins or orbitals brings, so the crystal may be unstable against one.", "The hull is built from a list of measured and predicted phases of these elements, in the same method. Most of those were relaxed by a learned potential and then loosely by DFT, which in a few left the potential's cell as it was.", "The formation energy is relative to hcp Mg and trigonal Se.", "The gap in r²SCAN+rVV10 is typically 20 to 30% too narrow, by our tests."], "values": {"formation_energy_eV_per_atom": -1.326, "energy_above_hull_meV_per_atom": 147, "cohesive_energy_eV_per_atom": 3.58, "band_gap_eV": 2.87, "gap_is_direct": true, "least_direct_gap_eV": 2.87, "density_g_per_cm3": 2.67, "volume_Å3_per_atom": 32.16, "magnetic_order": "none", "dimensions_of_bonding": 3, "is_polar": false, "nearest_neighbours_Å": {"Mg–Se": 2.57}, "neighbours": {"Mg": "4 Se at 2.57 Å [MgSe₄ tetrahedron, angles 90 to 120°]", "Se": "4 Mg at 2.57 Å"}, "shortest_distances_of_other_pairs_Å": {"Mg–Mg": 3.64}, "lowest_mixture_of_other_formulas": [{"formula": "MgSe2", "space_group": "Pa-3", "share_of_atoms": 0.75, "formation_energy_eV_per_atom": -1.004, "structure_is_from": "the Materials Project"}, {"formula": "Mg", "share_of_atoms": 0.25}], "energy_above_that_mixture_meV_per_atom": -573}, "measured": ["Measured on MgSe (zincblende, F-43m): band gap 4.0 eV.", "Measured on MgSe (zinc blende, F-43m): band gap 4.05 eV (300 K).", "Measured on MgSe (phase not stated): cohesive energy 3.43 eV per atom (heats of formation).", "Measured on MgSe (phase not stated): cohesive energy 662 kJ/mol, or 3.43 eV per atom (heats of formation).", "Measured on MgSe (rock salt, Fm-3m): density 4.2 g/cm³.", "Measured on MgSe (phase not stated): density 4.21 g/cm³.", "Measured on MgSe (rock salt, Fm-3m): density 4.21 g/cm³.", "Measured on MgSe (phase not stated): formation enthalpy -272.9 kJ/mol.", "Measured on MgSe (phase not stated): formation enthalpy -65.2 kcal/mol (298 K).", "Measured on MgSe (phase not stated): formation enthalpy -65.2 kcal/mol, or -1.41 eV/atom (298 K)."], "structure": {"cell": {"a": 7.28}, "sites": [["Mg", "6c", 0.25, 0, 0.5], ["Se", "6d", 0.25, 0.5, 0]], "relaxed_in": "r²SCAN+rVV10", "before_relaxation": {"source": "a calculated one from the Alexandria database", "space_group": "Pm-3n", "cell": {"a": 7.362}, "sites": [["Mg", "6c", 0.25, 0, 0.5], ["Se", "6d", 0.25, 0.5, 0]]}}, "notes_on_the_results": {"notes": ["Through its 4 Se, Mg shares edges with 2 Mg, and corners with 8 Mg (Mg–Se–Mg 120°).", "The crystal lies 147 meV per atom above another structure of this formula, a measured one (COD 9008673) in space group Fm-3m. That structure has a formation energy of −1.473 eV per atom and 20.2 Å³ per atom, and is listed with 2 atoms in its primitive cell. On its own mesh of k-points, that structure's gap is 2.5 eV in r²SCAN+rVV10.", "No moments survive from a start with parallel spins.", "The band gap is direct, at Γ."], "on_the_method": {"known_error": "On compounds with a large volume per atom in our tests, it missed measured formation enthalpies by 0.06 eV per atom and volumes by 1.7% on average. Its competing phases and elements may have used any of our builds. Put on one zero, their energies agreed within 0.13 meV per atom in nine of ten, but about one magnetic run in fifty ended in another state."}}, "run_times": {"relaxation_and_ground_state": ["The learned potential PET-MAD, first guess at the structure, which DFT may not use (12 atoms): 16 s on 4 vCPUs (AMD EPYC).", "r²SCAN+rVV10 single point, 2 runs (12 atoms): 8 s (32 k-points, spin-polarised) and 9 s (5×5×5 k-mesh) on 4 vCPUs (AMD EPYC).", "r²SCAN+rVV10 relaxation (12 atoms, 32 k-points, 4 steps): 9 s on 4 vCPUs (AMD EPYC).", "r²SCAN+rVV10 single point with band energies, 2 runs (12 atoms, 32 k-points): 5 s (bands at 2 k-points) and 7 s (bands at 14 k-points) on 4 vCPUs (AMD EPYC).", "Together these used 3.6 vCPU-minutes."]}}